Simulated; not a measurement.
{"formula": "RbCdInBi2", "space_group": "I-4m2", "property": "relaxed structure and formation energy", "method": {"name": "r²SCAN+rVV10", "program": "dft"}, "notes": ["The hull is built from a list of measured and predicted phases of these elements, in the same method. Most of those were relaxed by a learned potential and then loosely by DFT, which in a few left the potential's cell as it was.", "Without spin–orbit coupling, which lowers free atoms of Tl, Pb, Bi and Po, the cohesive energy is too high.", "The states at the Fermi level are averaged over about 0.1 eV.", "The formation energy is relative to bcc Rb, hcp Cd, fcc In and rhombohedral Bi.", "Our list of phases has no other structure of this formula, so none was compared."], "structure": {"cell": {"a": 4.731, "c": 15.311}, "sites": [["Rb", "2a", 0, 0, 0], ["Cd", "2c", 0, 0.5, 0.25], ["In", "2d", 0, 0.5, 0.75], ["Bi", "4e", 0, 0, 0.3727]], "relaxed_in": "r²SCAN+rVV10", "before_relaxation": {"source": "a calculated one from the Alexandria database", "space_group": "I-4m2", "cell": {"a": 4.977, "c": 14.551}, "sites": [["Rb", "2a", 0, 0, 0], ["Cd", "2c", 0, 0.5, 0.25], ["In", "2d", 0, 0.5, 0.75], ["Bi", "4e", 0, 0, 0.3761]]}}, "values": {"formation_energy_eV_per_atom": -0.291, "energy_above_hull_meV_per_atom": 0, "cohesive_energy_eV_per_atom": 2.27, "band_gap_eV": 0.0, "states_at_fermi_level_per_eV_per_atom": 0.21, "unenhanced_sommerfeld_coefficient_mJ_per_K2_per_mol_of_atoms": 0.5, "density_g_per_cm3": 7.08, "volume_Å3_per_atom": 34.27, "magnetic_order": "none", "formation_energy_with_spin_orbit_eV_per_atom": -0.291, "band_gap_with_spin_orbit_eV": 0.0, "states_at_fermi_level_with_spin_orbit_per_eV_per_atom": 0.15, "dimensions_of_bonding": 3, "is_polar": false, "nearest_neighbours_Å": {"Cd–Bi": 3.02, "In–Bi": 3.02, "Rb–Bi": 3.87}, "neighbours": {"Rb": "8 Bi at 3.87 Å [cube]", "Cd": "4 Bi at 3.02 Å and 4 In at 3.35 Å", "In": "4 Bi at 3.02 Å and 4 Cd at 3.35 Å", "Bi": "2 Cd at 3.02 Å, 2 In at 3.02 Å and 4 Rb at 3.87 Å"}, "shortest_distances_of_other_pairs_Å": {"Bi–Bi": 3.9}, "lowest_mixture_of_other_formulas": [{"formula": "RbCd2Bi2", "space_group": "P4/nmm", "share_of_atoms": 0.5, "formation_energy_eV_per_atom": -0.279, "structure_is_from": "Alexandria"}, {"formula": "RbIn2Bi2", "space_group": "I4/mmm", "share_of_atoms": 0.5, "formation_energy_eV_per_atom": -0.284, "structure_is_from": "Alexandria"}], "energy_above_that_mixture_meV_per_atom": -10}, "notes_on_the_results": {"notes": ["DFT reaches this structure both by itself and after a learned potential has taken the relaxation's first steps. No distortion of lower symmetry was looked for, except any that an order of spins or orbitals brings, so the crystal may be unstable against one.", "The values with spin–orbit coupling rest on a further run, with no atom moved. All the others leave it out. The coupling's change in the states at the Fermi level is only rough, above all near a band's edge, since its tetrahedra aren't corrected for the bands' curvature.", "The relaxed crystal is itself among the listed phases, one from Alexandria.", "No moments survive from a start with parallel spins.", "It has no gap, as the valence and conduction bands overlap, by at least 0.30 eV.", "With spin–orbit coupling it has no gap, as the valence and conduction bands overlap by at least 0.20 eV. Without it there is none, as they overlap by at least 0.30 eV. The two overlaps come from different k-points, so a change in them needn't all be the coupling's."], "on_the_method": {"known_error": "On compounds with a large volume per atom in our tests, it missed measured formation enthalpies by 0.06 eV per atom and volumes by 1.7% on average. Its competing phases and elements may have used any of our builds. Put on one zero, their energies agreed within 0.13 meV per atom in nine of ten, but about one magnetic run in fifty ended in another state."}}, "run_times": {"relaxation_and_ground_state": ["The learned potential PET-MAD, first guess at the structure, which DFT may not use (5 atoms): 14 s on 4 vCPUs (AMD EPYC).", "r²SCAN+rVV10 single point, 5 runs (5 atoms): from 12 s (243 k-points, light settings) to 29 s (512 k-points) on 4 vCPUs (Intel Xeon), summing to 98 s.", "r²SCAN+rVV10 relaxation, 3 runs (5 atoms): from 19 s (100 k-points, 2 steps) to 43 s (100 k-points, 8 steps) on 4 vCPUs (Intel Xeon), summing to 98 s.", "r²SCAN+rVV10 single point with band energies, 3 runs (5 atoms, 288 k-points): from 20 s (bands at 16 k-points) to 32 s (bands at 128 k-points) on 4 vCPUs (Intel Xeon), summing to 73 s.", "r²SCAN+rVV10 single point with band energies (5 atoms, 288 k-points, bands at 389 k-points): 13 s on 16 vCPUs (Intel Xeon).", "r²SCAN+rVV10 single point with density of states (5 atoms, 147 k-points, 1,176-point k-mesh for the density of states): 33 s on 4 vCPUs (Intel Xeon).", "r²SCAN+rVV10+SOC single point with density of states (5 atoms, 147 k-points, 1,176-point k-mesh for the density of states): 22 s on 16 vCPUs (Intel Xeon).", "r²SCAN+rVV10+SOC single point with band energies (5 atoms, 147 k-points, bands at 11 k-points): 9 s on 16 vCPUs (Intel Xeon).", "Together these used 33 vCPU-minutes."]}}